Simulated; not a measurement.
{"fragment": "BHCl", "formula": "BHCl", "face": "Ru(0001)", "about": "Part of a network of reactions for the thermal atomic layer deposition of Ru on itself. The slab was cut from the crystal at rev-vdW-DF2's lattice (a = 2.711, c = 4.276 Å), and is 6.4 Å thick, with its lowest 50% of atoms held. In rev-vdW-DF2's tests of this slab with Cl, CO and an adatom, a finer k-mesh than the energies' moved an energy of adsorption by up to 0.01 eV (0.5%), a wider cell (where the site was the same) by 0.01 eV (0.6%), and more held layers by 0.07 eV (3.3%), where the percentages are of those energies' mean size.", "method": "Plane-wave PAW DFT. rev-vdW-DF2 made the structures and vibrations, from starts that learned potentials proposed, and r²SCAN+rVV10, optB88-vdW and RPBE are single points on those structures. optB88-vdW is close kin to rev-vdW-DF2, so their agreement shows little, and RPBE has no dispersion, so it binds large fragments too weakly. A star marks what is adsorbed. Each fragment is alone in its cell on a clean face, where a film that grows is crowded and rough. Energies are electronic, with no zero-point energy unless they say so. The slab is Ru64, with its lowest 32 atoms held, in a cell of 1.02 nm² by 22.5 Å, with a dipole correction. Its k-mesh is 2×2 shifted for structures and 3×3 shifted for energies, which are extrapolated from a Gaussian smearing of 0.2 eV. Each energy had a search for lower electronic states. rev-vdW-DF2's also tested for a magnet, and the other methods have spin only where it found one. Free molecules and solids were relaxed in rev-vdW-DF2 too, in cells and meshes of their own, and each method has one cutoff for them and the slab. Atoms count as bonded within 1.22 times the sum of their covalent radii plus 0.1 Å, and hollows of different stacking aren't told apart. Wavenumbers are with the slab held still, so by the reduced mass the stretch of a bond to one of its atoms is too low, by up to about half where that atom is much the lighter.", "search": "The learned potential PET-MAD relaxed 40 starts, which were made by docking it at random sites. It then tried 16 changes to the lowest. Another learned potential relaxed 96 more starts. DFT relaxed 4 of the proposed structures.", "known_errors": ["Against 9 binding energies of H, O and small molecules on Ru, Rh and Ir, derived from measurements, the mean absolute error was 0.33 eV (29% of the mean size) in rev-vdW-DF2, 0.49 (43%) in r²SCAN+rVV10, 0.33 (29%) in optB88-vdW and 0.29 (25%) in RPBE. In rev-vdW-DF2, all of them were too strong. RPBE's error is mostly that of NH₃ and two alkanes, which it binds too weakly or not at all. In rev-vdW-DF2, 7 differences between them of over 0.2 eV (0.61 on average) were 25% off, and 100% had the right sign. So rev-vdW-DF2 missed our pass mark (0.2 eV and 25%, with differences under 50% off and 85% right in sign). Trends between faces are barely tested. No measured case had a halogen, a precursor or a large ligand, or was on Mo or a compound.", "A random 75 early fragments were searched again, about three times as hard and from another seed. In rev-vdW-DF2 that found a state over 0.1 eV lower (3% of a mean formation energy) in 6 of them, by at most 0.8 eV. The larger ones among them had had about 50 to 65 starts on PET-MAD, where later ones have 112."], "first_starts_that_became_something_else_on_PET-MAD": {"BCl* + H*": 2, "BH* + Cl*": 2}, "formation_energy_eV": {"reaction": "BH3(g) + HCl(g) → BHCl* + 1.5 H2(g)", "rev-vdW-DF2": -2.96, "r²SCAN+rVV10": -3.24, "optB88-vdW": -2.8, "RPBE": -2.17, "range": "1.07 eV, 38% of their mean size (0.44 eV without RPBE)", "signs": "agree"}, "in_rev-vdW-DF2": {"bonded": "B to 3 Ru; H to 1 Ru; Cl to 1 Ru", "bonds_to_the_slab_Å": {"B1–Ru(s)": [2.09, 2.11, 2.2], "H2–Ru(s)": [1.76], "Cl3–Ru(s)": [2.6]}, "own_bonds_Å": {"B1–H2": 1.37, "B1–Cl3": 1.83}, "bader_charge_e": -0.23, "bader_charges_e": {"B1": 0.69, "H2": -0.33, "Cl3": -0.59}, "work_function_eV": {"clean": 5.3, "with_it": 5.16}, "d_band_centre_of_the_bonded_atoms_when_clean_eV": -1.46, "largest_move_of_a_slab_atom_Å": 0.11, "wavenumbers_cm-1": "80 95 208 364 439 541 709 1190 1687", "poses_and_their_eV_above_it_on_the_structures_mesh": [["B to 3 Ru; H to 1 Ru", 0.0], ["B to 3 Ru; H to 1 Ru; Cl to 1 Ru", 0.0], ["B to 3 Ru; H to 1 Ru", 0.1], ["B to 3 Ru; H to 1 Ru", 0.11]], "structure_Å": "B1 0.00 0.00 1.41; H2 -1.12 -0.70 1.78; Cl3 0.21 1.35 2.63; Ru(s) -1.41 -0.72 0.05; Ru(s) 0.01 1.74 0.07; Ru(s) 1.44 -0.74 0.06"}, "run_times": ["a search for a fragment's poses with the learned potential PET-MAD (67 atoms): 116 s on 16 vCPUs (AMD EPYC).", "relaxations with a learned potential, and not DFT (67 atoms): 9 s on one shared H100.", "rev-vdW-DF2 relaxation of a slab, 5 runs (64 to 67 atoms): 29 to 148 s each on 16 vCPUs (AMD EPYC).", "rev-vdW-DF2 single point on a slab, with a search for lower electronic states, 4 runs (64 to 67 atoms): 16 to 383 s each on 16 vCPUs (AMD EPYC, Intel Xeon).", "r²SCAN+rVV10 single point on a slab, with a search for lower electronic states, 2 runs (64 to 67 atoms): 130 to 445 s each on 16 vCPUs (AMD EPYC, Intel Xeon).", "optB88-vdW single point on a slab, with a search for lower electronic states, 2 runs (64 to 67 atoms): 32 to 96 s each on 16 vCPUs (AMD EPYC, Intel Xeon).", "RPBE single point on a slab, with a search for lower electronic states, 2 runs (64 to 67 atoms): 24 to 46 s each on 16 vCPUs (AMD EPYC).", "rev-vdW-DF2 force constants of an adsorbate by finite differences in the DFT code (67 atoms): 233 s on 16 vCPUs (AMD EPYC)."]}